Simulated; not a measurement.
{"formula": "PdAg2", "space_group": "I4/mmm", "property": "optical response and colour of a metal", "method": {"name": "r²SCAN", "program": "dft", "known_error": "In our tests on 21 metals, its reflectance near 633 nm missed the measured one by 4 percentage points in the median, but by 19 to 28 in copper, TiN and AuAl₂, and in an earlier test by 38 in VN."}, "notes": ["The spectrum is that of independent particles, without local fields or spin–orbit coupling. The free electrons' damping isn't calculated, but taken as 0.1 eV. The transitions between bands are smeared by 0.1 eV, and their lifetimes, which would smooth peaks and dips, are left out.", "A reflectance is a flat surface's at normal incidence, and the colour is that of its mirror reflection in daylight. They and ε are means over polarisations. The film is free-standing and has that mean ε, and the sunlight is AM1.5G. The sphere is far smaller than the wavelength, and a value for a range is a mean over photon energy.", "r²SCAN puts the filled d bands of Ag too high, so any transitions from them begin too low, in a true metal by some tenths of an eV.", "The lowest plasmon is taken as the first energy at which ε₁ rises through zero with an ε₂ under 2, or under 5 if that zero is sharp."], "structure": {"cell": {"a": 2.877, "c": 11.878}, "sites": [["Pd", "2a", 0, 0, 0], ["Ag", "4e", 0, 0, 0.3364]], "relaxed_in": "r²SCAN", "starting_structure": "a calculated one from the Alexandria database"}, "values": {"unscreened_plasma_energy_of_free_electrons_eV": 7.25, "least_unscreened_plasma_energy_over_polarisations_eV": 7.19, "polarisation_of_plasmon_and_onset": "none, as they are those of the mean ε", "lowest_plasmon_eV": null, "interband_onset_eV": null, "reflectance_percent": {"450 nm": 52, "550 nm": 59, "633 nm": 59, "650 nm": 60}, "permittivity_at_633_nm": {"ε1": -6.6, "ε2": 14}, "interband_ε2": {"0.5 eV": 11, "0.75 eV": 6.7, "1 eV": 6.9, "1.25 eV": 12, "1.5 eV": 14, "2 eV": 13, "3 eV": 8.7, "5 eV": 4.0}, "plasmonic_quality_−ε1/ε2_at_633_nm": 0.49, "colour_CIELAB": {"L*": 81, "a*": -2, "b*": 6, "C*": 6}, "sunlight_absorbed_by_an_opaque_piece_percent": 32, "daylight_through_a_10_nm_film_percent": 33, "width_of_hyperbolic_range_eV": 0.0, "absorption_of_a_small_sphere_in_water_um2_per_um3": {"400 to 700 nm": 25, "700 to 1350 nm": 5.9}, "mean_interband_ε2_from_800_to_2500_nm": 9.9}, "ground_state": {"method": "r²SCAN", "program": "dft", "energy_above_hull_meV_per_atom": 12, "magnetic_order": "none"}, "notes_on_the_results": {"notes": ["The free electrons' plasma energy is 7.25 eV (7.3 across c and 7.2 along c). The mean ε₁ first rises through zero at 6.59 eV, but with an ε₂ of 2.6 that is too damped to count as a plasmon. With such a loss a zero counts only if its width is under a fifth of its energy, and this one's width is more than that energy. The mean ε has no plasmon up to 24 eV.", "Up to 8 eV, the mean ε₂ of the transitions between bands has a local peak of 14 at 1.5 eV. It is already over 1 at 0.3 eV, the lowest energy that is looked at, so no onset is given.", "The absorption of a small sphere of it in water has no strong, clear peak between 0.5 and 5 eV, but rises to 102 μm² per μm³ by 5 eV. The sphere's plasmon needs ε₁ near −3.5 and a small ε₂.", "From 6.50 eV to 6.75 eV, ε₁ is negative for one polarisation and positive for another. But to count as hyperbolic it has to be larger in size than ε₂ in both, and no such range is 0.05 eV wide. Within that stretch it comes nearest at 6.64 eV, where ε is 0.09 + 2.6i across c and −0.08 + 2.4i along c.", "The remaining notes are on the crystal's structure and ground state.", "Another structure of this formula, one from Alexandria in space group C2/m, lies 5 meV per atom below the crystal."]}, "run_times": {"this_property": ["r²SCAN single point with independent-particle optics (3 atoms, 1,125 k-points, 51 bands, k·p interpolation between the k-points): 43 s on 4 vCPUs (AMD EPYC)."]}}